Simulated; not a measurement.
{"formula": "CdSn3I6Br2", "space_group": "C2/m", "property": "Bader charges", "method": {"name": "r²SCAN+rVV10, with Bader's analysis of the density", "program": "our DFT code", "known_error": "In our tests on over 100 crystals, our DFT code's and VASP's mean charges of an element differed by 0.01 e in the median, and by about 0.3 e at most, in perchlorates, where our DFT code's match a calculation with all the electrons."}, "notes": ["A Bader charge is not an oxidation state: in a salt it's usually smaller, and in an alloy it also counts how the atoms share the space.", "Our own script averages the atoms' charges, and gives any maximum of the density on a bond between two like atoms of a non-metal or metalloid to those atoms.", "The values leave out spin–orbit coupling.", "The remaining notes are on the crystal's structure and ground state.", "The gap of a halide in r²SCAN+rVV10 is typically 25 to 35% too narrow, by our tests."], "values": {"mean_charges_e": {"Cd": 0.9, "Sn": 1.06, "I": -0.47, "Br": -0.62}, "mean_basin_volumes_Å3": {"Cd": 18.9, "Sn": 24.6, "I": 47.4, "Br": 39.9}}, "structure": {"cell": {"a": 15.146, "b": 8.701, "c": 7, "beta": 94.39}, "sites": [["Cd", "2a", 0, 0, 0], ["Sn", "2d", 0, 0.5, 0.5], ["Sn", "4e", 0.25, 0.25, 0], ["I", "4i", 0.148, 0, 0.7422], ["I", "8j", 0.0877, 0.2454, 0.2535], ["Br", "4i", 0.3321, 0, 0.249]], "relaxed_in": "r²SCAN+rVV10", "starting_structure": "a calculated one from the Alexandria database"}, "ground_state": {"method": "r²SCAN+rVV10", "program": "our DFT code", "energy_above_hull_meV_per_atom": 55, "magnetic_order": "none"}, "run_times": {"this_property": ["Our DFT code, r²SCAN+rVV10 single point with Bader charges (12 atoms, 90 k-points): 23 s on 16 vCPUs (Intel Xeon)."]}}